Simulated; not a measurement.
{"formula": "KTlIrF6", "space_group": "P-31c", "property": "Bader charges", "method": {"name": "r²SCAN, with Bader's analysis of the density", "program": "our DFT code", "known_error": "In our tests on over 100 crystals, our DFT code's and VASP's mean charges of an element differed by 0.01 e in the median, and by about 0.3 e at most, in perchlorates, where our DFT code's match a calculation with all the electrons."}, "notes": ["A Bader charge is not an oxidation state: in a salt it's usually smaller, and in an alloy it also counts how the atoms share the space.", "Our own script averages the atoms' charges, and gives any maximum of the density on a bond between two like atoms of a non-metal or metalloid to those atoms.", "The values leave out spin–orbit coupling.", "The remaining notes are on the crystal's structure and ground state.", "With spin–orbit coupling a gap in r²SCAN is usually too narrow, so it needn't be nearer the real one than the gap without.", "The magnetic orders were compared without spin–orbit coupling, which is strong on Ir, and can change which is lowest.", "r²SCAN can choose the wrong magnetic order, or give one to a crystal that really has none."], "caution": "The crystal's structure or ground state is in some doubt; see the notes after the results.", "structure": {"cell": {"a": 6.486, "c": 9.062}, "sites": [["K", "2c", "1/3", "2/3", 0.25], ["Tl", "2b", 0, 0, 0], ["Ir", "2d", "2/3", "1/3", 0.25], ["F", "12i", 0.0819, 0.4162, 0.6319]], "relaxed_in": "r²SCAN", "starting_structure": "a calculated one from the Alexandria database"}, "values": {"mean_charges_e": {"K": 0.92, "Tl": 0.92, "Ir": 2.15, "F": -0.67}, "mean_basin_volumes_Å3": {"K": 21.6, "Tl": 32.6, "Ir": 12.5, "F": 16.4}}, "ground_state": {"method": "r²SCAN", "program": "our DFT code", "energy_above_hull_meV_per_atom": 44, "magnetic_order": "antiferromagnetic", "kind_of_order_is_decided_in_this_method": false}, "notes_on_the_results": {"notes": ["The remaining notes are on the crystal's structure and ground state.", "The magnetic order is undecided, since the lowest states are too close to rank with confidence.", "The gap depends on the order: in r²SCAN and on the same k-points, another state, with a net moment of 1.0 μB per formula unit, has a gap that is 0.09 eV narrower.", "A distortion to a lower symmetry strains the crystal by up to 0.7% and shifts atoms by up to 0.07 Å, which is averaged out in the structure that is given.", "Without a U, the gap in r²SCAN of a compound with moments on an open d shell can be several times too narrow."]}, "run_times": {"this_property": ["Our DFT code, r²SCAN single point with Bader charges (36 atoms, 72 k-points, spin-polarised): 3.1 min on 16 vCPUs (AMD EPYC)."]}}